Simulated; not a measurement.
{"material": "amorphous Hf₅₉Y₂₇Al₉La₅ oxynitride with 12% N", "family": "amorphous high-κ oxides", "design": {"base": "Hf", "second": "Al", "second_percent": 9, "third": "Y", "third_percent": 27, "fourth": "La", "fourth_percent": 5, "nitrogen": 12}, "nominal_atomic_percent": {"Al": 3.34, "Hf": 21.91, "La": 1.86, "N": 7.54, "O": 55.33, "Y": 10.02}, "method": "One cell of this glass, which learned potentials quenched from the melt and DFT then relaxed. One cell's values scatter about the glass's. Springs kept the hot anions from pairing. So fast a quench leaves more disorder than a real glass has, and the composition may really crystallise or unmix. VASP then calculated the cells in r²SCAN+rVV10 at one k-point, without spin. A cell counts as relaxed if no force is over 0.15 eV/Å. A learned potential proposes how the ions follow a strain or a field, and directions in which it slides are pinned. That can leave one cell's modulus a fifth too high. The moduli are Voigt's averages, an upper bound. Neighbours are counted within 1.32 times the cation's usual distance to its three nearest anions, and their means are over the cations. The mean bond length averages each kind of bond's median. The formation energy is from the elements' crystals and molecules, whose runs had their own cutoff and k-meshes, with no correction. The electrons' responses are plain r²SCAN's. The spectrum is of independent electrons on a finer mesh, with the empty bands raised by HSE06's shift. Tauc's line is fitted where α is 30,000 to 200,000 per cm, and no gap is given where it ends well below the cells' lowest transitions. The index is at 633 nm, from ε∞ in a finite field, with that spectrum's dispersion.", "check_against_measurements": {"summary": "Against measurements on dense films and bulk glasses of oxides and oxynitrides, this method's mean error, and its root-mean-square error in a change, were: density 1% low and 5% (45 cases); Young's modulus 18% low and 21% (29 cases); index 1% high and 3% (34 cases); dielectric constant κ 3% low and 37% (76 cases); Tauc gap 13% low and 23% (31 cases, and 1 with no value). Over amorphous materials of all sorts, they were 1% high and 2% for 50 bond lengths, and 1% high and 13% for 53 coordination numbers. No formation energy or thermal conductivity was compared.", "properties": {"density": {"bar": "met", "least_change_taken_as_resolved": "12%"}, "Young's modulus": {"bar": "missed, with an error in a change of 21% (23% among films), against a bar of 11% and 64% for predicting no change", "least_change_taken_as_resolved": "26%"}, "refractive index": {"bar": "missed, with an error in a change of 4.1% among films, against a bar of 3.5% and 19% for predicting no change", "least_change_taken_as_resolved": "7%"}, "dielectric constant κ": {"bar": "missed, with an error in a change of 37% (45% among films), against a bar of 15% and 90% for predicting no change", "least_change_taken_as_resolved": "57%"}, "Tauc gap": {"bar": "missed, with an error in a change of 23%, against a bar of 9% and 39% for predicting no change", "least_change_taken_as_resolved": "26%"}, "mean bond length": {"bar": "missed, with an error in a change of 2.7% among films, against a bar of 2% and 22% for predicting no change", "least_change_taken_as_resolved": "4%"}, "mean coordination number": {"bar": "missed, with an error in a change of 13% (15% among films), against a bar of 10% and 69% for predicting no change", "least_change_taken_as_resolved": "17%"}}}, "atoms_in_the_cell": {"Al": 3, "Hf": 21, "La": 2, "N": 7, "O": 54, "Y": 10}, "density_g_per_cm3": 7.757, "youngs_modulus_gpa": 137.377, "mean_coordination": 6.111, "mean_bond_length_angstrom": 2.18, "formation_energy_ev_per_atom": -3.494, "static_dielectric_constant": 23.965, "refractive_index": 2.111, "tauc_gap_ev": 4.367, "bulk_modulus_gpa": 130.449, "shear_modulus_gpa": 51.86, "electronic_dielectric_constant": 4.302, "hse06_gap_between_levels_at_gamma_ev": 4.229, "failures": [], "structure_from_the_learned_potential": {"cubic_cell_side_angstrom": 10.858, "positions_angstrom": {"Al": [[6.362, 5.299, 4.725], [4.302, 2.968, 6.74], [9.834, 1.825, 0.588]], "Hf": [[3.904, 7.197, 5.656], [1.936, 1.93, 9.379], [0.641, 10.059, 10.759], [5.9, 7.856, 3.041], [2.765, 9.746, 8.332], [10.485, 5.354, 9.529], [2.999, 7.098, 10.735], [7.551, 0.075, 2.873], [1.661, 1.066, 5.698], [8.18, 7.907, 0.619], [1.783, 4.112, 4.491], [9.742, 5.304, 6.473], [9.223, 0.023, 5.824], [2.703, 9.292, 2.538], [0.682, 6.829, 2.061], [6.867, 2.169, 10.772], [10.778, 0.903, 3.087], [7.932, 8.032, 5.668], [6.552, 0.544, 8.075], [4.352, 3.776, 10.039], [1.599, 3.874, 1.438]], "La": [[7.038, 2.526, 5.086], [8.688, 4.975, 2.265]], "N": [[2.779, 2.811, 0.164], [9.062, 4.404, 8.25], [7.648, 9.771, 4.605], [1.632, 8.318, 0.889], [0.04, 1.193, 10.113], [3.441, 3.368, 8.29], [3.057, 3.632, 2.921]], "O": [[4.48, 5.645, 10.607], [9.553, 7.164, 2.017], [10.74, 6.561, 7.771], [2.467, 5.801, 1.467], [6.235, 3.489, 9.289], [3.889, 10.642, 1.71], [8.895, 1.263, 4.108], [6.6, 4.182, 3.357], [9.614, 9.209, 10.716], [0.071, 2.53, 1.808], [7.718, 7.004, 7.496], [4.875, 6.16, 4.051], [5.482, 0.846, 9.763], [9.694, 9.05, 6.52], [0.191, 10.465, 4.719], [6.422, 0.809, 1.321], [1.734, 6.099, 9.548], [5.394, 3.262, 0.976], [4.831, 10.07, 7.622], [0.823, 9.197, 8.846], [9.241, 0.516, 1.704], [8.084, 1.42, 6.836], [0.799, 2.256, 4.295], [2.413, 0.739, 7.568], [2.489, 10.848, 10.045], [8.031, 1.226, 9.427], [1.135, 10.644, 1.973], [0.701, 3.605, 8.935], [7.28, 6.793, 4.181], [2.404, 5.848, 5.509], [0.462, 4.224, 6.171], [7.53, 9.717, 7.624], [5.862, 0.96, 3.809], [6.832, 8.576, 10.105], [9.696, 6.894, 5.2], [2.935, 0.111, 4.472], [2.632, 8.633, 6.485], [4.235, 8.726, 3.973], [10.703, 1.073, 6.786], [8.547, 3.068, 0.631], [5.413, 1.563, 6.614], [1.455, 7.928, 3.589], [3.935, 8.541, 9.593], [7.875, 4.749, 5.714], [0.494, 5.044, 3.208], [5.779, 8.149, 5.894], [5.471, 4.221, 6.07], [6.987, 9.183, 1.913], [4.367, 7.909, 1.563], [4.365, 6.472, 7.449], [2.901, 2.771, 5.693], [6.837, 6.509, 1.613], [8.998, 6.66, 10.095], [10.841, 5.125, 0.67]], "Y": [[6.964, 4.937, 7.848], [9.411, 8.43, 8.627], [5.785, 8.142, 8.19], [4.676, 5.127, 2.04], [4.291, 1.785, 2.298], [0.605, 8.188, 5.561], [2.143, 5.076, 7.657], [5.275, 9.906, 0.231], [4.898, 10.373, 5.342], [9.71, 2.229, 8.341]]}}, "structure_relaxed_by_dft": {"cubic_cell_side_angstrom": 10.845, "positions_angstrom": {"Al": [[6.343, 5.282, 4.709], [4.268, 2.949, 6.715], [9.832, 1.83, 0.595]], "Hf": [[3.911, 7.19, 5.624], [1.937, 1.924, 9.358], [0.672, 10.049, 10.76], [5.877, 7.813, 2.98], [2.782, 9.737, 8.336], [10.497, 5.393, 9.532], [3.024, 7.116, 10.772], [7.514, 0.075, 2.877], [1.599, 1.044, 5.702], [8.208, 7.923, 0.63], [1.782, 4.1, 4.498], [9.727, 5.281, 6.468], [9.156, 0.01, 5.851], [2.582, 9.42, 2.686], [0.716, 6.844, 2.104], [6.882, 2.148, 10.758], [10.692, 0.951, 3.125], [7.935, 7.999, 5.628], [6.535, 0.577, 8.061], [4.375, 3.728, 10.0], [1.585, 3.866, 1.413]], "La": [[6.978, 2.522, 5.062], [8.699, 4.99, 2.269]], "N": [[2.809, 2.772, 0.172], [9.045, 4.438, 8.258], [7.677, 9.759, 4.596], [1.669, 8.358, 0.961], [0.064, 1.203, 10.116], [3.412, 3.353, 8.267], [3.044, 3.608, 2.894]], "O": [[4.458, 5.599, 10.53], [9.579, 7.194, 2.016], [10.773, 6.556, 7.709], [2.455, 5.797, 1.461], [6.242, 3.403, 9.21], [3.898, 10.537, 1.724], [8.829, 1.275, 4.129], [6.588, 4.168, 3.34], [9.632, 9.236, 10.718], [0.046, 2.557, 1.833], [7.716, 7.018, 7.473], [4.86, 6.136, 4.041], [5.464, 0.848, 9.761], [9.684, 9.005, 6.497], [0.147, 10.491, 4.728], [6.388, 0.802, 1.315], [1.724, 6.155, 9.561], [5.425, 3.265, 0.95], [4.852, 10.067, 7.634], [0.847, 9.177, 8.841], [9.19, 0.546, 1.708], [8.054, 1.477, 6.835], [0.753, 2.28, 4.325], [2.421, 0.723, 7.538], [2.505, 10.843, 10.033], [8.035, 1.18, 9.421], [1.093, 10.708, 1.991], [0.706, 3.63, 8.981], [7.255, 6.765, 4.158], [2.368, 5.862, 5.524], [0.462, 4.188, 6.194], [7.566, 9.772, 7.545], [5.804, 0.916, 3.794], [6.893, 8.601, 10.042], [9.684, 6.841, 5.157], [2.841, 0.035, 4.422], [2.682, 8.644, 6.478], [4.236, 8.706, 3.938], [10.676, 1.051, 6.822], [8.559, 3.078, 0.584], [5.375, 1.549, 6.588], [1.453, 7.922, 3.661], [3.958, 8.535, 9.595], [7.852, 4.731, 5.709], [0.504, 5.03, 3.216], [5.772, 8.162, 5.878], [5.437, 4.206, 6.046], [6.968, 9.171, 1.899], [4.484, 7.701, 1.503], [4.391, 6.459, 7.422], [2.885, 2.721, 5.66], [6.927, 6.48, 1.575], [9.022, 6.705, 10.065], [10.827, 5.149, 0.686]], "Y": [[6.938, 4.932, 7.835], [9.358, 8.468, 8.628], [5.792, 8.135, 8.161], [4.671, 5.119, 2.012], [4.272, 1.762, 2.203], [0.614, 8.076, 5.668], [2.143, 5.11, 7.679], [5.288, 9.863, 0.228], [4.866, 10.343, 5.339], [9.69, 2.25, 8.352]]}}, "run_times": ["melt and quench on the learned potential PET-MAD-S 1.6 (with VASP's single points, to correct its pressure), 6 runs (97 to 102 atoms): 9,643 to 15,105 s each on 4 vCPUs (AMD EPYC).", "r²SCAN+rVV10 relaxation in VASP, 6 runs (97 to 102 atoms): 515 to 1,699 s each on 16 vCPUs (AMD EPYC).", "r²SCAN response to a field in VASP, 4 runs (97 to 102 atoms): 1,265 to 4,126 s each on 16 vCPUs (AMD EPYC, Intel Xeon).", "r²SCAN+rVV10 force constants in VASP, 4 runs (97 to 102 atoms): 705 to 2,020 s each on 16 vCPUs (AMD EPYC).", "r²SCAN+rVV10 elastic constants in VASP, 6 runs (97 to 102 atoms): 1,229 to 3,294 s each on 16 vCPUs (AMD EPYC).", "HSE06 levels in VASP, 4 runs (97 to 102 atoms): 317 to 450 s each on 16 vCPUs (AMD EPYC).", "r²SCAN optical spectrum in VASP, 4 runs (97 to 102 atoms): 793 to 1,290 s each on 16 vCPUs (AMD EPYC, Intel Xeon)."]}